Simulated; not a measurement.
{"formula": "UAm3O7", "space_group": "Cmcm", "property": "refractive index and optical absorption", "method": {"name": "r²SCAN+U by independent particles, moved to HSE06's gap, without excitons, local fields, phonons or spin–orbit coupling", "program": "dft", "known_error": "We have no test on magnets, and in our tests on 54 other crystals with direct gaps over 1.2 eV, it missed the refractive index measured below the gap by 3% on average."}, "notes": ["Spin–orbit coupling, which is left out, splits a partly filled f shell, and may change the gap and this spectrum markedly.", "The onsets share the error of HSE06's gap. We have no test on such magnets, and in our tests on four magnetic dioxides of actinides HSE06 missed the measured gap by 0.3 eV on average.", "The remaining notes are on the crystal's structure and ground state.", "Nearly all the compounds of Am from which the hull is built are copies of like elements' compounds, so a missing competing phase is likelier than usual.", "A partly filled 5f shell has several states in r²SCAN, and a calculation can end in one that is up to 0.1 eV per atom above the lowest, with another gap and another ranking of the magnetic orders. In our tests against measurement, r²SCAN bound trivalent americium too weakly, by about 0.8 eV for each Am atom, and tetravalent by 0.4. So it can make americium divalent where it really isn't.", "The ground state's moments on uranium and americium are the spins alone, without the orbital moments that spin–orbit coupling brings. The real moments on uranium and americium, and their order, may be quite different, or they may vanish.", "r²SCAN puts the filled 5f levels of americium too high and the empty ones too low, so the real gap may be much wider than r²SCAN's, as it was by 1.5 to 2 eV in our tests of three dioxides.", "r²SCAN+U can choose the wrong magnetic order, or give one to a crystal that really has none."], "caution": "The crystal's structure or ground state is in some doubt; see the notes after the results.", "structure": {"cell": {"a": 7.603, "b": 11.005, "c": 7.95}, "sites": [["U", "4a", 0, 0, 0], ["Am", "4b", 0, 0.5, 0], ["Am", "8g", 0.2358, 0.2371, 0.25], ["O", "4c", 0, 0.0858, 0.25], ["O", "4c", 0, 0.3642, 0.25], ["O", "4c", 0, 0.6295, 0.25], ["O", "16h", 0.2124, 0.1237, 0.5288]], "relaxed_in": "r²SCAN+U (U = 1 eV on uranium)", "starting_structure": "a guess, made by putting other elements into another crystal's structure, with its cell estimated from like compounds, by learned potentials and a fit to DFT's volumes"}, "values": {"refractive_index_at_long_wavelengths": 2.27, "electronic_permittivity": 5.16, "refractive_index_at_589_nm": 2.48, "refractive_index_at_589_nm_by_polarisation": {"along a": 2.55, "along b": 2.48, "along c": 2.42}, "birefringence_at_long_wavelengths": 0.127, "birefringence_at_589_nm": 0.133, "abbe_number": null, "onset_of_direct_absorption_at_1_per_μm_eV": 2.29, "onset_above_band_gap_eV": 0.1, "onset_of_direct_absorption_at_10_per_μm_eV": 2.54, "direct_absorption_at_589_nm_per_μm": 0, "efficiency_of_an_ideal_solar_cell_0.5_μm_thick_by_direct_absorption_percent": 16.4}, "ground_state": {"method": "r²SCAN+U", "program": "dft", "energy_above_hull_meV_per_atom": 3, "magnetic_order": "ferromagnetic"}, "notes_on_the_results": {"notes": ["Every transition is moved up by 1.94 eV, which makes the least direct gap 2.19 eV, as in HSE06. That is also its band gap.", "The transition across r²SCAN+U's least direct gap, at Γ, is forbidden or nearly so: its Kane energy 2|p|²/m is under 0.01 eV. No transition at that point up to 3.0 eV higher has a mean Kane energy of 1 eV.", "The polarisations' onsets lie close together: their spread, from where one reaches 1 per μm to where all do, is 0.06 eV.", "Up to 9 eV, the mean ε₂, smoothed by 0.1 eV, has peaks of 2.8 at 3.0 eV, 2.7 at 4.1 eV and 4.2 at 7.8 eV.", "The mean index rises by 0.2746 from 656 to 486 nm, for an Abbe number of 5.4, which doesn't count, since the crystal absorbs at or near those wavelengths.", "Sunlight (AM1.5G) offers 10.7 mA/cm² above the band gap of 2.19 eV, of which a film 500 nm thick on a mirror, with no reflection at its front, absorbs 9.4. With only the radiative loss of a perfect absorber with that gap, a film's efficiency would be 16.4%. That is as uncertain as the absorption near the edge.", "The shift exceeds the gap that it corrects, so the strength of the absorption near the edge is uncertain. Where that absorption is strong, the index is uncertain too, even at long wavelengths. In a magnet one shift for all transitions is crude, and those within an ion's own shell, which colour many such crystals, are missing. With uranium and Am, spin–orbit coupling could lower the edge by anything from almost nothing to about 1.2 eV, and no value from this spectrum is corrected for that. If p, d or f levels of uranium and Am form a band edge, spin–orbit coupling mixes them, which can brighten a weak or forbidden transition, though not one that parity forbids. r²SCAN+U misplaces the f levels of uranium and Am, so the transitions from or to them are unreliable.", "The remaining notes are on the crystal's structure and ground state.", "One compound that might be among its lowest competing phases, U₉AmO₂₀ (structure by analogy, space group P-1, with 30 atoms in its primitive cell), went uncalculated, so the energy above the hull may be too low."]}, "run_times": {"this_property": ["HSE06 single point with band energies, 2 runs (22 atoms, 3×3×3 k-mesh, bands at 6 k-points, spin-polarised): 8.2 to 11 min each on 16 vCPUs (Intel Xeon).", "PBEsol+U single point, 2 runs (22 atoms, 8 k-points, spin-polarised): 36 to 61 s each on 4 vCPUs (Intel Xeon).", "PBEsol+U search for the lowest filling of the orbitals (22 atoms, 8 k-points, spin-polarised, light settings): 4.7 min on 4 vCPUs (Intel Xeon).", "r²SCAN+U single point with independent-particle optics, 2 runs (22 atoms, 128 k-points, spin-polarised): 1.9 min (1 k-point for the optics, 122 empty bands) and 38 min (166 empty bands, k·p interpolation between the k-points) on 16 vCPUs (Intel Xeon).", "Together these used 16 vCPU-hours."]}}